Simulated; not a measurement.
{"formula": "RuSe2", "space_group": "Pa-3", "property": "relaxed structure and ground state", "method": {"name": "PBE", "program": "VASP 6.6.1", "in_general": "The crystal is relaxed with density functional theory in VASP, a plane-wave PAW code, using PBE, a GGA functional, with spin. DFT starts from a learned potential's guess (PET-MAD or PET-OMat) where that lies near the starting structure, and from the starting structure too where the guess goes far. A few collinear magnetic orders are tried wherever a moment survives, and the relaxation keeps the starting symmetry unless such an order lowers it. All this is at 0 K, for perfectly ordered crystals, without zero-point energy, spin–orbit coupling, a Hubbard U or long-range dispersion forces. VASP gives the energies, forces and stresses, and our own optimiser moves the atoms and the cell, with the stress corrected for the finite cutoff."}, "values": {"volume_Å3_per_atom": 17.98, "density_g_per_cm3": 7.97, "formation_energy_eV_per_atom": -0.414, "band_gap_eV": 0.26, "least_direct_gap_eV": 0.61, "magnetic_order": "none"}, "structure": {"cell": {"a": 5.998}, "sites": [["Ru", "4a", 0, 0, 0], ["Se", "8c", 0.3792, 0.3792, 0.3792]], "relaxed_in": "PBE", "starting_structure": "a measured one from the Crystallography Open Database", "before_relaxation": {"space_group": "Pa-3", "cell": {"a": 5.934}, "sites": [["Ru", "4a", 0, 0, 0], ["Se", "8c", 0.3807, 0.3807, 0.3807]]}}, "measured": ["Measured at an unlisted temperature: a = 5.934 Å (Lutz et al., Acta Crystallographica C, 1990; COD 9014395). The relaxed volume is 3.3% larger. In the measured cell, the relaxed fractional coordinates put every atom within 0.02 Å of its measured place."], "notes_on_the_results": {"notes": ["Relaxed RuSe₂: space group Pa-3, 12 atoms in the primitive cell, 17.98 Å³ per atom, 7.97 g/cm³", "Neighbours: Ru has 6 Se at 2.49 Å [RuSe₆ octahedron, angles 85 to 95°]. Se has 3 Ru at 2.49 Å and 1 Se at 2.51 Å.", "Formation energy: −0.414 eV per atom, from hcp Ru (space group P6_3/mmc) and trigonal Se (space group P3_121).", "Magnetism: no moments survive from a start with parallel spins.", "Band gap (PBE): 0.26 eV, indirect, from a point near k = (0.41, 0, 0) to Γ. The least direct gap is 0.61 eV, at Γ. Here k is in the reciprocal axes of the conventional cell."]}, "run_times": {"this_calculation": ["VASP, PBE single point, 3 runs (12 atoms): from 20 s (3×3×3 k-mesh, spin-polarised, light settings) to 35 s (128 k-points) on 16 vCPUs (Intel Xeon), summing to 81 s.", "The learned potential PET-OMat, finite-difference Hessian to precondition DFT's relaxation (12 atoms): 8 s on 4 vCPUs (Intel Xeon).", "VASP, PBE relaxation (12 atoms, 54 k-points, 2 steps): 57 s on 16 vCPUs (Intel Xeon).", "VASP, PBE single point with band energies (12 atoms, 108 k-points, bands at 81 k-points): 85 s on 16 vCPUs (Intel Xeon).", "Together these used 60 vCPU-minutes."]}}